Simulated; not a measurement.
{"formula": "Hf3Zr3MnSb2", "space_group": "P-62m", "property": "magnetocrystalline anisotropy and orbital moments", "method": {"name": "r²SCAN with spin–orbit coupling, in the projected form, by second variation, summed by tetrahedra", "program": "dft", "known_error": "On 20 ferromagnetic metals in our tests, given their measured structures and orders, it had the measured easy direction for 16 and the anisotropy constant within a factor of two for 10, but another order can reverse its sign. r²SCAN has no unique form for spins that can tilt. On 60 random magnets with small cells, in the DFT code but with smearing, older PAW data and coarser k-meshes, the spin–orbit part in its multicollinear form, which we trust less, differed from the projected form's by a median of 21%, and had the other sign for 6. In the projected form, second variation came within 10% of self-consistent runs for 56 of the 58 of those that had both."}, "notes": ["With so heavy an element, second variation can be a third off a self-consistent result.", "The anisotropy is for 0 K, and includes the dipolar energy. We haven't tested the orbital moments against measurements.", "The remaining notes are on the crystal's structure and ground state.", "r²SCAN can give a metal moments that are too large, or that the real one lacks, and can choose the wrong order."], "caution": "The crystal's structure or ground state is in some doubt; see the notes after the results.", "structure": {"cell": {"a": 7.738, "c": 3.701}, "sites": [["Hf", "3f", 0.3978, 0, 0], ["Zr", "3g", 0.7555, 0, 0.5], ["Mn", "1a", 0, 0, 0], ["Sb", "2d", "1/3", "2/3", 0.5]], "relaxed_in": "r²SCAN", "starting_structure": "a calculated one from the Open Quantum Materials Database"}, "values": {"anisotropy_constant_MJ_per_m3": 0.56, "anisotropy_energy_meV_per_magnetic_atom": 0.68, "easy_axis": "c", "direction_is_clear_of_the_k_point_error": true, "orbital_moments_μB": {"spins along c": {"Hf": 0.0, "Zr": -0.011, "Mn": -0.005}, "spins along [210]": {"Hf": -0.006, "Zr": -0.007, "Mn": -0.009}}}, "ground_state": {"method": "r²SCAN", "program": "dft", "energy_above_hull_meV_per_atom": 84, "magnetic_order": "antiferromagnetic"}, "notes_on_the_results": {"notes": ["In the calculated order, spins are parallel out to 7.40 Å, and opposed in 2/3 of the Mn–Mn pairs at 7.74 Å and in 2/3 at 8.58 Å. The real crystal's pattern can be another.", "Spin–orbit coupling is added to the collinear state by second variation. In r²SCAN the spin moments within atomic spheres are Zr ±0.08, Mn ±2.79 μB.", "The easiest direction is c. Spins along [210] cost 0.68 meV per magnetic atom more, and along b, the hardest, 0.69. The barrier between the first two is K = 0.56 MJ/m³, to within about 0.02 from the k-points and how they are summed. The order has less symmetry than the crystal, and this is for the domain whose spins are reversed by the shortest step along [110] and kept by that along b.", "In meV per magnetic atom, the energy along [210] less that along c is made of +0.70 from spin–orbit coupling in second variation with smearing, −0.04 from removing the smearing and +0.02 from the dipolar fields between the atoms (without a sample's shape). Half the change in each element's spin–orbit energy is Hf +0.44, Zr +0.17, Mn +0.10, Sb +0.01. That splits what two elements cause together equally between them, and would add up to the first part if second order were exact.", "Orbital moments are means over a site's atoms, projected on orthogonalised (Löwdin) atomic orbitals, in second variation, and positive where parallel to the atom's spin.", "The dipolar part is summed over the spin density of the run without spin–orbit coupling. It leaves out each atom's field on itself, taking an atom to be all the points that lie nearest to it.", "In its projected form, r²SCAN sees the spin density only along the direction that is being tested, so a tilt of the spins away from that direction has no exchange field.", "The finest k-mesh has 1,200 points. The directions' energies are summed on it by tetrahedra, which have no smearing but converge more slowly with the k-mesh. The density, the spin and orbital moments and the elements' shares have a Gaussian smearing of 0.1 eV. The PAW data and the cutoff, of 528 eV, are the defaults of the DFT code.", "The remaining notes are on the crystal's structure and ground state.", "The crystal lies 84 meV per atom above another structure of this formula, one from OQMD in space group P-62m too but with its atoms arranged differently.", "In its magnetic order, a distortion shifts atoms by up to 0.01 Å, which is averaged out in the structure that is given."]}, "run_times": {"this_property": ["r²SCAN single point (18 atoms, 150 k-points, spin-polarised): 34 s on 16 vCPUs (Intel Xeon).", "NumPy and SciPy, dipolar sum over the spin density: 5 s on 16 vCPUs (Intel Xeon).", "r²SCAN single point with force-theorem magnetic anisotropy, continued from the converged state (18 atoms, 150 k-points, 1,200-point k-mesh for the non-self-consistent bands, spin-polarised): 11 min on 16 vCPUs (Intel Xeon).", "Together these used 3.0 vCPU-hours."]}}